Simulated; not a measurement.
{"material": "amorphous ZrO₂ on Ge", "family": "amorphous insulators on silicon, germanium and other cubic channels", "design": {"channel": "Ge", "host": "Zr", "guest": "Zr", "share": 0.4, "nitrogen": 0}, "what": "one periodic stack of amorphous ZrO₂ and Ge(001), with two interfaces", "formula": "Zr41Ge88O98", "method": "A stack is periodic, with two abrupt interfaces on Ge(001), and has no native oxide, interlayer, hydrogen or fixed charge. The insulator has just enough extra anions to take the electrons of the faces' cut bonds. The insulator was melted and quenched between the faces by the learned potential PET-MAD, with every mass set to 25 u, under restraints that keep the channel whole, its back bonds free of anions, the anions apart and the film unpolarised. Then r²SCAN relaxed it for up to about eight steps at one k-point, with the channel's inner planes held, and lined up the two sides by the potentials at their atoms. The insulator's edges are medians over 6 cells of the glass alone, which PET-MAD quenched and r²SCAN relaxed. They are from PBE0 with 1/ε∞ of exact exchange, in one snapshot of PET-MAD's zero-point and 300 K vibrations. The channel's edges are HSE06's at r²SCAN's lattice, with the valence edge raised as spin–orbit coupling raises r²SCAN's. The code is our DFT code, but for the channel's lattice and spin–orbit shift and the glass's ε∞, which are VASP's.", "check_against_measurements": {"summary": "This method failed its check, against internal photoemission from one group on 12 channels and photoemission from seven groups on silicon. Between channels, a change in the insulator's conduction edge over the channel's valence edge was 0.68 eV off (root mean square), where 0.5 was allowed and predicting no change gives 0.70. A change of insulator was 0.69 eV off for electrons, against 0.64, and 0.87 for holes, against 0.92. Without silica, both were about twice as far off as predicting no change. Against internal photoemission, the conduction edges of insulators other than silica lay 0.5 eV too low on silicon, on average, and 0.5 eV too high on germanium. Barriers for holes were 0.7 eV too high on average, and Al₂O₃'s and HfO₂'s on silicon 0.9 to 2.3 eV too high. Nine of the alloy channels weren't compared, SiGe among them. The channel's gap, which the barrier for electrons subtracts, is unchecked, as are the density, the permittivity and the bonds.", "properties": {}}, "caveats": ["The potential feels no long-range field, and it sets where the ions near the interface end up, and so the interface's dipole. Melting eight pairs again in r²SCAN moved their mean barriers by up to 0.7 eV, and the standard errors leave that out.", "A stack has a gap if r²SCAN gives it over 0.3 eV at its one k-point. The others are averaged in, and the mean is unsound if they are the majority.", "By our own rule, a cell is partly crystallised if its cations' strongest Bragg peak is over half a perfect crystal's. Glassy ones have 0.15 to 0.4 of it, and some lie between.", "The hybrid's gaps of these glasses can miss those of real films by about 2 eV either way. Silica's is 9.9 eV against a measured 8.9 (Afanas'ev and Stesmans, 2000)."], "this_stack": {"electron_barrier_ev": 2.207, "hole_barrier_ev": 2.622, "r2scan_gap_at_one_k_point_ev": 0.596}, "mean_of_all_stacks": {"electron_barrier_ev": 1.911, "hole_barrier_ev": 2.918, "percent_with_a_gap": 100.0}, "partly_crystallised": false, "strongest_bragg_peak_of_the_cations": 0.465, "mean_atom_of_the_channel_faces": {"bonds_to_insulator_anions": 2.0, "bonds_to_insulator_cations": 0.0, "bonds_along_the_face": 0.0, "share_with_under_four_bonds": 0.062}, "largest_force_left_ev_angstrom": 0.182, "quench_ps": 13.8, "structure_from_learned_potential": {"lattice_angstrom": [[11.361, 0.0, 0.0], [0.0, 11.361, 0.0], [0.0, 0.0, 31.297]], "sites_fractional": [["Ge", 0.9737, 0.9757, 0.4502], ["Ge", 0.2826, 0.2687, 0.4565], ["Ge", 0.9951, 0.4772, 0.4753], ["Ge", 0.279, 0.7705, 0.4493], ["Ge", 0.4958, 0.9809, 0.4695], ["Ge", 0.7846, 0.2632, 0.4578], ["Ge", 0.5089, 0.466, 0.461], ["Ge", 0.773, 0.7692, 0.4358], ["Ge", 0.1267, 0.382, 0.4151], ["Ge", 0.3893, 0.1164, 0.4133], ["Ge", 0.1304, 0.8774, 0.4072], ["Ge", 0.3954, 0.6195, 0.4121], ["Ge", 0.6362, 0.3647, 0.4096], ["Ge", 0.882, 0.1275, 0.406], ["Ge", 0.6171, 0.8912, 0.406], ["Ge", 0.8964, 0.6099, 0.4086], ["Ge", 0.0082, 0.2581, 0.3646], ["Ge", 0.2537, 0.0078, 0.3645], ["Ge", 0.0042, 0.7491, 0.3629], ["Ge", 0.253, 0.5032, 0.3669], ["Ge", 0.501, 0.2464, 0.3648], ["Ge", 0.7498, 0.0066, 0.362], ["Ge", 0.5046, 0.7509, 0.3632], ["Ge", 0.7533, 0.5016, 0.3642], ["Ge", 0.125, 0.125, 0.3176], ["Ge", 0.375, 0.375, 0.3176], ["Ge", 0.125, 0.625, 0.3176], ["Ge", 0.375, 0.875, 0.3176], ["Ge", 0.625, 0.125, 0.3176], ["Ge", 0.875, 0.375, 0.3176], ["Ge", 0.625, 0.625, 0.3176], ["Ge", 0.875, 0.875, 0.3176], ["Ge", 0.0, 0.0, 0.2722], ["Ge", 0.25, 0.25, 0.2722], ["Ge", 0.0, 0.5, 0.2722], ["Ge", 0.25, 0.75, 0.2722], ["Ge", 0.5, 0.0, 0.2722], ["Ge", 0.75, 0.25, 0.2722], ["Ge", 0.5, 0.5, 0.2722], ["Ge", 0.75, 0.75, 0.2722], ["Ge", 0.125, 0.375, 0.2269], ["Ge", 0.375, 0.125, 0.2269], ["Ge", 0.125, 0.875, 0.2269], ["Ge", 0.375, 0.625, 0.2269], ["Ge", 0.625, 0.375, 0.2269], ["Ge", 0.875, 0.125, 0.2269], ["Ge", 0.625, 0.875, 0.2269], ["Ge", 0.875, 0.625, 0.2269], ["Ge", 0.0, 0.25, 0.1815], ["Ge", 0.25, 0.0, 0.1815], ["Ge", 0.0, 0.75, 0.1815], ["Ge", 0.25, 0.5, 0.1815], ["Ge", 0.5, 0.25, 0.1815], ["Ge", 0.75, 0.0, 0.1815], ["Ge", 0.5, 0.75, 0.1815], ["Ge", 0.75, 0.5, 0.1815], ["Ge", 0.125, 0.125, 0.1361], ["Ge", 0.375, 0.375, 0.1361], ["Ge", 0.125, 0.625, 0.1361], ["Ge", 0.375, 0.875, 0.1361], ["Ge", 0.625, 0.125, 0.1361], ["Ge", 0.875, 0.375, 0.1361], ["Ge", 0.625, 0.625, 0.1361], ["Ge", 0.875, 0.875, 0.1361], ["Ge", 0.997, 0.0026, 0.0879], ["Ge", 0.2484, 0.2482, 0.0899], ["Ge", 0.9992, 0.5038, 0.09], ["Ge", 0.2485, 0.7502, 0.0872], ["Ge", 0.4985, 0.0036, 0.0895], ["Ge", 0.7471, 0.25, 0.0878], ["Ge", 0.506, 0.5015, 0.0901], ["Ge", 0.7408, 0.756, 0.0899], ["Ge", 0.1279, 0.3786, 0.046], ["Ge", 0.3746, 0.1264, 0.0432], ["Ge", 0.1146, 0.8744, 0.0402], ["Ge", 0.3918, 0.6306, 0.0438], ["Ge", 0.6238, 0.3788, 0.0415], ["Ge", 0.8745, 0.1301, 0.0403], ["Ge", 0.6171, 0.8806, 0.0415], ["Ge", 0.8635, 0.6276, 0.0471], ["Ge", 0.9872, 0.2784, 0.9987], ["Ge", 0.2685, 0.979, 0.9987], ["Ge", 0.9578, 0.7617, 0.9964], ["Ge", 0.2729, 0.4912, 0.0047], ["Ge", 0.4699, 0.2814, 0.9986], ["Ge", 0.7552, 0.9899, 0.9949], ["Ge", 0.4867, 0.7717, 0.9893], ["Ge", 0.7715, 0.4883, 0.9969], ["Zr", 0.6712, 0.6346, 0.5314], ["O", 0.7472, 0.7427, 0.5761], ["O", 0.7855, 0.2266, 0.9111], ["O", 0.6006, 0.4723, 0.5088], ["O", 0.893, 0.3298, 0.748], ["O", 0.0275, 0.225, 0.9496], ["O", 0.8141, 0.9766, 0.7176], ["O", 0.0795, 0.8555, 0.9079], ["Zr", 0.7912, 0.9775, 0.8153], ["O", 0.0442, 0.2768, 0.8248], ["Zr", 0.2527, 0.5313, 0.8488], ["O", 0.5541, 0.3059, 0.854], ["O", 0.1515, 0.1805, 0.6644], ["O", 0.9924, 0.4212, 0.8904], ["O", 0.8686, 0.2728, 0.5809], ["Zr", 0.4491, 0.7548, 0.8721], ["O", 0.8112, 0.5984, 0.661], ["O", 0.8606, 0.804, 0.8043], ["O", 0.5253, 0.6991, 0.5564], ["O", 0.574, 0.9658, 0.6106], ["O", 0.0009, 0.6739, 0.9521], ["O", 0.6408, 0.9415, 0.7792], ["O", 0.4453, 0.7522, 0.749], ["Zr", 0.5242, 0.156, 0.7232], ["O", 0.2275, 0.0442, 0.9508], ["Zr", 0.074, 0.6317, 0.7466], ["O", 0.3855, 0.3799, 0.479], ["O", 0.9655, 0.4047, 0.6556], ["O", 0.4766, 0.1589, 0.7861], ["O", 0.7472, 0.208, 0.51], ["Zr", 0.3717, 0.247, 0.836], ["O", 0.6296, 0.3752, 0.6012], ["Zr", 0.8771, 0.6488, 0.6082], ["O", 0.2573, 0.1076, 0.8428], ["O", 0.2605, 0.6308, 0.6454], ["O", 0.2345, 0.959, 0.7594], ["O", 0.0918, 0.4647, 0.7199], ["O", 0.8673, 0.3837, 0.4831], ["O", 0.4626, 0.1089, 0.8731], ["O", 0.5907, 0.666, 0.8325], ["Zr", 0.1814, 0.0304, 0.7033], ["O", 0.849, 0.9402, 0.874], ["O", 0.9015, 0.567, 0.7574], ["O", 0.84, 0.8589, 0.9731], ["O", 0.5408, 0.7895, 0.6768], ["O", 0.209, 0.5869, 0.9684], ["O", 0.903, 0.1406, 0.6672], ["O", 0.4847, 0.2794, 0.6777], ["O", 0.2531, 0.6539, 0.7345], ["O", 0.3038, 0.8455, 0.8951], ["Zr", 0.7589, 0.6531, 0.8065], ["Zr", 0.8548, 0.4669, 0.702], ["O", 0.8956, 0.3996, 0.9832], ["O", 0.7493, 0.8346, 0.6584], ["O", 0.0469, 0.5848, 0.6], ["Zr", 0.6705, 0.3037, 0.8052], ["O", 0.1086, 0.6425, 0.8746], ["O", 0.2756, 0.3975, 0.6844], ["Zr", 0.2887, 0.8014, 0.7788], ["O", 0.2721, 0.8749, 0.6739], ["O", 0.6811, 0.6981, 0.7505], ["Zr", 0.7378, 0.3615, 0.5543], ["Zr", 0.5038, 0.5888, 0.7786], ["O", 0.2839, 0.5388, 0.5514], ["O", 0.0562, 0.9348, 0.6706], ["O", 0.484, 0.587, 0.6326], ["Zr", 0.0112, 0.2393, 0.6283], ["Zr", 0.6066, 0.8043, 0.6137], ["O", 0.8201, 0.3208, 0.8336], ["O", 0.9841, 0.0531, 0.4977], ["O", 0.8797, 0.5536, 0.8388], ["O", 0.0427, 0.127, 0.582], ["Zr", 0.0059, 0.801, 0.8495], ["Zr", 0.3158, 0.2426, 0.6447], ["O", 0.0482, 0.1084, 0.8765], ["Zr", 0.1333, 0.7826, 0.6394], ["O", 0.057, 0.1161, 0.7404], ["O", 0.246, 0.2509, 0.778], ["Zr", 0.3683, 0.6634, 0.5873], ["O", 0.3529, 0.1037, 0.6964], ["O", 0.6043, 0.8849, 0.8672], ["Zr", 0.121, 0.6241, 0.5382], ["Zr", 0.1836, 0.9996, 0.8914], ["O", 0.2018, 0.753, 0.5785], ["Zr", 0.2482, 0.4037, 0.7504], ["O", 0.3807, 0.8706, 0.4719], ["O", 0.5611, 0.0068, 0.6973], ["O", 0.8381, 0.7223, 0.8857], ["O", 0.3388, 0.6234, 0.898], ["O", 0.6879, 0.0111, 0.9434], ["O", 0.2385, 0.2295, 0.5081], ["Zr", 0.9519, 0.414, 0.8046], ["Zr", 0.8814, 0.9513, 0.6498], ["O", 0.4038, 0.8754, 0.8227], ["Zr", 0.9513, 0.2497, 0.8914], ["O", 0.6894, 0.1998, 0.748], ["O", 0.6788, 0.1061, 0.8393], ["O", 0.3485, 0.0922, 0.6133], ["Zr", 0.8742, 0.1475, 0.7323], ["O", 0.7624, 0.5502, 0.9451], ["O", 0.1572, 0.3533, 0.6084], ["O", 0.6859, 0.7026, 0.4757], ["O", 0.4121, 0.8133, 0.6149], ["O", 0.964, 0.8062, 0.6154], ["O", 0.4823, 0.5372, 0.7144], ["Zr", 0.7323, 0.8517, 0.91], ["Zr", 0.6229, 0.1803, 0.9012], ["Zr", 0.9098, 0.5658, 0.9087], ["O", 0.0562, 0.6648, 0.6823], ["O", 0.2015, 0.7034, 0.4899], ["O", 0.365, 0.3847, 0.9789], ["O", 0.3808, 0.3345, 0.594], ["O", 0.1339, 0.4961, 0.7966], ["O", 0.7967, 0.5261, 0.5617], ["Zr", 0.8968, 0.1089, 0.5498], ["O", 0.3594, 0.6571, 0.8196], ["Zr", 0.1964, 0.7166, 0.9252], ["O", 0.3826, 0.4469, 0.7915], ["Zr", 0.5197, 0.0081, 0.8247], ["O", 0.9685, 0.6141, 0.502], ["Zr", 0.424, 0.9727, 0.6478], ["Zr", 0.103, 0.118, 0.8059], ["Zr", 0.2554, 0.3607, 0.5513], ["O", 0.5382, 0.2307, 0.9528], ["O", 0.1134, 0.7417, 0.7949], ["O", 0.3455, 0.8454, 0.9817], ["Zr", 0.558, 0.4308, 0.6559], ["Zr", 0.4012, 0.6778, 0.6884], ["O", 0.6986, 0.4057, 0.6904], ["O", 0.8286, 0.0051, 0.5919], ["O", 0.2883, 0.3724, 0.8676], ["O", 0.1045, 0.4426, 0.5171], ["Zr", 0.6653, 0.8563, 0.7192], ["O", 0.6528, 0.4753, 0.7874], ["O", 0.0928, 0.9407, 0.8303], ["O", 0.8657, 0.8696, 0.4643], ["O", 0.5485, 0.7629, 0.9364], ["Zr", 0.1329, 0.4927, 0.6557], ["O", 0.9046, 0.0915, 0.795]]}, "structure_after_r2scan": {"lattice_angstrom": [[11.361, 0.0, 0.0], [0.0, 11.361, 0.0], [0.0, 0.0, 31.297]], "sites_fractional": [["Ge", 0.9823, 0.9761, 0.4516], ["Ge", 0.2909, 0.2617, 0.4578], ["Ge", 0.0029, 0.463, 0.4755], ["Ge", 0.2824, 0.7631, 0.4521], ["Ge", 0.4917, 0.9762, 0.4743], ["Ge", 0.7887, 0.2556, 0.4538], ["Ge", 0.5116, 0.4625, 0.4595], ["Ge", 0.7708, 0.7773, 0.4444], ["Ge", 0.1308, 0.3767, 0.4139], ["Ge", 0.395, 0.1086, 0.4116], ["Ge", 0.1338, 0.8701, 0.4097], ["Ge", 0.3988, 0.6186, 0.4132], ["Ge", 0.6386, 0.3619, 0.4089], ["Ge", 0.8882, 0.12, 0.4052], ["Ge", 0.6137, 0.8935, 0.4073], ["Ge", 0.8852, 0.6179, 0.4101], ["Ge", 0.0082, 0.256, 0.3638], ["Ge", 0.2524, 0.0039, 0.3648], ["Ge", 0.0025, 0.7475, 0.3642], ["Ge", 0.2563, 0.504, 0.367], ["Ge", 0.5014, 0.2455, 0.3642], ["Ge", 0.7491, 0.0031, 0.3624], ["Ge", 0.506, 0.751, 0.3637], ["Ge", 0.7541, 0.5016, 0.3642], ["Ge", 0.125, 0.125, 0.3176], ["Ge", 0.375, 0.375, 0.3176], ["Ge", 0.125, 0.625, 0.3176], ["Ge", 0.375, 0.875, 0.3176], ["Ge", 0.625, 0.125, 0.3176], ["Ge", 0.875, 0.375, 0.3176], ["Ge", 0.625, 0.625, 0.3176], ["Ge", 0.875, 0.875, 0.3176], ["Ge", 0.0, 0.0, 0.2722], ["Ge", 0.25, 0.25, 0.2722], ["Ge", 0.0, 0.5, 0.2722], ["Ge", 0.25, 0.75, 0.2722], ["Ge", 0.5, 0.0, 0.2722], ["Ge", 0.75, 0.25, 0.2722], ["Ge", 0.5, 0.5, 0.2722], ["Ge", 0.75, 0.75, 0.2722], ["Ge", 0.125, 0.375, 0.2269], ["Ge", 0.375, 0.125, 0.2269], ["Ge", 0.125, 0.875, 0.2269], ["Ge", 0.375, 0.625, 0.2269], ["Ge", 0.625, 0.375, 0.2269], ["Ge", 0.875, 0.125, 0.2269], ["Ge", 0.625, 0.875, 0.2269], ["Ge", 0.875, 0.625, 0.2269], ["Ge", 0.0, 0.25, 0.1815], ["Ge", 0.25, 0.0, 0.1815], ["Ge", 0.0, 0.75, 0.1815], ["Ge", 0.25, 0.5, 0.1815], ["Ge", 0.5, 0.25, 0.1815], ["Ge", 0.75, 0.0, 0.1815], ["Ge", 0.5, 0.75, 0.1815], ["Ge", 0.75, 0.5, 0.1815], ["Ge", 0.125, 0.125, 0.1361], ["Ge", 0.375, 0.375, 0.1361], ["Ge", 0.125, 0.625, 0.1361], ["Ge", 0.375, 0.875, 0.1361], ["Ge", 0.625, 0.125, 0.1361], ["Ge", 0.875, 0.375, 0.1361], ["Ge", 0.625, 0.625, 0.1361], ["Ge", 0.875, 0.875, 0.1361], ["Ge", 0.9964, 0.9993, 0.0887], ["Ge", 0.2463, 0.2506, 0.0913], ["Ge", 0.9992, 0.5019, 0.0904], ["Ge", 0.2458, 0.7516, 0.088], ["Ge", 0.4963, 0.0052, 0.09], ["Ge", 0.746, 0.2489, 0.0887], ["Ge", 0.503, 0.5037, 0.0914], ["Ge", 0.7417, 0.7551, 0.0913], ["Ge", 0.1236, 0.3742, 0.0456], ["Ge", 0.3693, 0.1304, 0.0445], ["Ge", 0.1107, 0.8716, 0.0396], ["Ge", 0.386, 0.6313, 0.0456], ["Ge", 0.6181, 0.3779, 0.0439], ["Ge", 0.871, 0.1229, 0.0419], ["Ge", 0.6156, 0.877, 0.044], ["Ge", 0.8615, 0.6246, 0.0484], ["Ge", 0.9836, 0.2647, 0.0002], ["Ge", 0.2611, 0.987, 0.0008], ["Ge", 0.9466, 0.7605, 0.9972], ["Ge", 0.2653, 0.4949, 0.0072], ["Ge", 0.4624, 0.2866, 0.001], ["Ge", 0.7479, 0.9851, 0.997], ["Ge", 0.4805, 0.7741, 0.9936], ["Ge", 0.768, 0.4815, 0.0009], ["Zr", 0.6658, 0.6291, 0.5368], ["O", 0.7415, 0.7218, 0.5855], ["O", 0.7739, 0.216, 0.9105], ["O", 0.6075, 0.4726, 0.5063], ["O", 0.8741, 0.3108, 0.7456], ["O", 0.0104, 0.2119, 0.9497], ["O", 0.7859, 0.9595, 0.7427], ["O", 0.0607, 0.8553, 0.907], ["Zr", 0.7639, 0.9709, 0.813], ["O", 0.0283, 0.2757, 0.8263], ["Zr", 0.2291, 0.5131, 0.8506], ["O", 0.5383, 0.2982, 0.8585], ["O", 0.1273, 0.1557, 0.6655], ["O", 0.9724, 0.4117, 0.899], ["O", 0.8732, 0.2525, 0.5762], ["Zr", 0.4247, 0.7425, 0.8774], ["O", 0.7924, 0.5835, 0.6611], ["O", 0.8352, 0.7916, 0.8082], ["O", 0.5201, 0.6769, 0.5669], ["O", 0.5511, 0.9367, 0.6129], ["O", 0.9815, 0.6745, 0.9516], ["O", 0.5964, 0.9334, 0.7835], ["O", 0.4226, 0.7439, 0.753], ["Zr", 0.5079, 0.1285, 0.7265], ["O", 0.2168, 0.0436, 0.9517], ["Zr", 0.0508, 0.6204, 0.745], ["O", 0.3915, 0.3738, 0.4783], ["O", 0.9492, 0.3812, 0.6573], ["O", 0.4594, 0.1572, 0.7888], ["O", 0.7486, 0.1955, 0.5055], ["Zr", 0.3561, 0.252, 0.8409], ["O", 0.628, 0.3401, 0.5901], ["Zr", 0.8784, 0.6223, 0.6107], ["O", 0.251, 0.1006, 0.8426], ["O", 0.2454, 0.6079, 0.6511], ["O", 0.2296, 0.9518, 0.7583], ["O", 0.0945, 0.4579, 0.7205], ["O", 0.8707, 0.3734, 0.4823], ["O", 0.4442, 0.1056, 0.8797], ["O", 0.5581, 0.6473, 0.8444], ["Zr", 0.1571, 0.0087, 0.7039], ["O", 0.8314, 0.925, 0.8731], ["O", 0.885, 0.5435, 0.753], ["O", 0.8287, 0.8551, 0.9745], ["O", 0.5642, 0.7256, 0.6866], ["O", 0.1926, 0.5975, 0.975], ["O", 0.8769, 0.1119, 0.6694], ["O", 0.473, 0.2435, 0.6777], ["O", 0.2166, 0.6882, 0.7304], ["O", 0.2847, 0.8347, 0.905], ["Zr", 0.7324, 0.6461, 0.8203], ["Zr", 0.8224, 0.444, 0.6995], ["O", 0.8868, 0.3849, 0.9938], ["O", 0.7432, 0.8562, 0.6649], ["O", 0.0459, 0.5563, 0.5986], ["Zr", 0.646, 0.2876, 0.8073], ["O", 0.0762, 0.6375, 0.875], ["O", 0.2581, 0.3686, 0.6839], ["Zr", 0.2567, 0.7965, 0.7834], ["O", 0.2477, 0.8717, 0.6688], ["O", 0.6459, 0.6866, 0.7657], ["Zr", 0.7474, 0.3491, 0.5472], ["Zr", 0.4822, 0.5826, 0.7866], ["O", 0.2828, 0.5171, 0.5569], ["O", 0.0294, 0.9058, 0.6743], ["O", 0.4631, 0.5423, 0.6403], ["Zr", 0.9879, 0.213, 0.6307], ["Zr", 0.6066, 0.7821, 0.6254], ["O", 0.8011, 0.3124, 0.8316], ["O", 0.9965, 0.0566, 0.499], ["O", 0.8639, 0.5373, 0.8387], ["O", 0.9963, 0.066, 0.595], ["Zr", 0.9903, 0.8055, 0.848], ["Zr", 0.2957, 0.217, 0.6484], ["O", 0.0411, 0.0987, 0.8756], ["Zr", 0.1206, 0.7611, 0.6428], ["O", 0.0389, 0.0956, 0.7437], ["O", 0.2281, 0.2486, 0.7791], ["Zr", 0.3634, 0.6378, 0.5956], ["O", 0.331, 0.0843, 0.6954], ["O", 0.5798, 0.8818, 0.8709], ["Zr", 0.1262, 0.6087, 0.5397], ["Zr", 0.178, 0.992, 0.8926], ["O", 0.2056, 0.7318, 0.5836], ["Zr", 0.2483, 0.4006, 0.7512], ["O", 0.3782, 0.8676, 0.476], ["O", 0.5303, 0.9709, 0.7006], ["O", 0.7852, 0.701, 0.8853], ["O", 0.3081, 0.6107, 0.8994], ["O", 0.6743, 0.0077, 0.9468], ["O", 0.2484, 0.2178, 0.5093], ["Zr", 0.9298, 0.4016, 0.8002], ["Zr", 0.8788, 0.9388, 0.6355], ["O", 0.3743, 0.8657, 0.8301], ["Zr", 0.938, 0.24, 0.891], ["O", 0.6693, 0.1823, 0.7489], ["O", 0.6551, 0.0974, 0.8408], ["O", 0.3281, 0.076, 0.611], ["Zr", 0.8582, 0.1238, 0.7366], ["O", 0.7596, 0.535, 0.9486], ["O", 0.1435, 0.3175, 0.6076], ["O", 0.6845, 0.7258, 0.4871], ["O", 0.4138, 0.7721, 0.6343], ["O", 0.9613, 0.7857, 0.6101], ["O", 0.4015, 0.5156, 0.7309], ["Zr", 0.7116, 0.8499, 0.9109], ["Zr", 0.6088, 0.1708, 0.9048], ["Zr", 0.8948, 0.561, 0.9075], ["O", 0.0266, 0.6372, 0.6777], ["O", 0.2124, 0.6906, 0.4937], ["O", 0.3595, 0.3911, 0.9806], ["O", 0.3784, 0.3213, 0.6009], ["O", 0.1193, 0.4922, 0.7958], ["O", 0.7966, 0.5141, 0.5619], ["Zr", 0.8807, 0.0856, 0.546], ["O", 0.3303, 0.6479, 0.8212], ["Zr", 0.1669, 0.7075, 0.9258], ["O", 0.36, 0.4289, 0.8068], ["Zr", 0.4859, 0.003, 0.83], ["O", 0.9771, 0.5986, 0.5024], ["Zr", 0.4014, 0.958, 0.6468], ["Zr", 0.0937, 0.117, 0.808], ["Zr", 0.2503, 0.3416, 0.5549], ["O", 0.5344, 0.234, 0.9563], ["O", 0.0791, 0.7317, 0.7944], ["O", 0.3553, 0.866, 0.9889], ["Zr", 0.5341, 0.3806, 0.6414], ["Zr", 0.3861, 0.6639, 0.6952], ["O", 0.6686, 0.386, 0.6832], ["O", 0.7939, 0.9739, 0.5794], ["O", 0.2537, 0.3557, 0.8749], ["O", 0.1111, 0.4261, 0.517], ["Zr", 0.6439, 0.8403, 0.7283], ["O", 0.6223, 0.46, 0.7919], ["O", 0.1025, 0.9274, 0.8294], ["O", 0.8668, 0.88, 0.4693], ["O", 0.5312, 0.756, 0.94], ["Zr", 0.1212, 0.4689, 0.6558], ["O", 0.8888, 0.0871, 0.8018]]}, "definitions": "The barrier for holes is the channel's valence edge less the insulator's, and that for electrons is the insulator's conduction edge less the channel's. By our own rule, the glass's valence edge passes over one filled level for every 20 anions, which in oxides usually puts it 0.2 to 0.7 eV under the highest, and with nitrogen can put it further. Its conduction edge passes over up to as many empty levels that are spread over fewer than ten atoms.", "run_times": ["r²SCAN and HSE06 on the channel's crystal in our DFT code (8 atoms): 44 s on 16 vCPUs (Intel Xeon).", "melt, quench and vibrations of the glass with PET-MAD, 6 runs (99 atoms): 888 to 1,535 s each on 4 vCPUs (AMD EPYC, Intel Xeon).", "r²SCAN relaxation of the glass in our DFT code, 6 runs (99 atoms): 70 to 394 s each on 16 vCPUs (AMD EPYC, Intel Xeon).", "levels of the glass in our DFT code, once with HSE06 and twice with dielectric-dependent PBE0, 6 runs (99 atoms): 195 to 486 s each on 16 vCPUs (AMD EPYC, Intel Xeon).", "melt and quench of the insulator on the channel with PET-MAD, 10 runs (227 atoms): 571 to 2,848 s each on 16 vCPUs (AMD EPYC, Intel Xeon).", "r²SCAN relaxation of the stack in our DFT code, 10 runs (227 atoms): 217 to 574 s each on 16 vCPUs (AMD EPYC, Intel Xeon)."]}